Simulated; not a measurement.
{"formula": "BiGeTe3", "space_group": "P-31m", "property": "Seebeck coefficient against doping and temperature", "of": {"carriers": "electrons"}, "method": {"name": "Boltzmann equation at a constant relaxation time, on r²SCAN's bands with spin–orbit coupling and without rVV10", "program": "The DFT code and BoltzTraP2 26.3.1", "known_error": "In our tests on six undoped semimetals at 300 K, it had the wrong sign in four, and missed the measured coefficients by 9 to 177 μV/K. In later tests with the DFT code on ScAs and WSi₂, whose bands overlap by over 1 eV, it had the right signs, and missed their small coefficients by up to 7 μV/K. In our tests on 18 doped crystals with gaps under 1 eV in r²SCAN, it missed 76 measured coefficients by 24 μV/K in the median, and nine in ten by under 100."}, "notes": ["BoltzTraP2 interpolated the bands from 115 k-points that symmetry leaves distinct, and misses further points near the edges by about 2 meV.", "The undoped values hang on the gap, and the coefficient above all on the assumption that electrons and holes have the same relaxation time.", "Each mass is that of one parabolic band with as many electrons and the same conductivity or Seebeck coefficient. Those are of the electrons alone, and count the undoped crystal's own among them.", "The values without an axis are for grains of all orientations side by side.", "While one sign of carrier conducts, the coefficient depends on how the relaxation time changes with energy, and not on its length. The second set of values has scattering in proportion to the density of states, which in doped crystals missed measurements by more, nearly always falling short, and sometimes had the wrong sign.", "Doping only moves the Fermi level in the static crystal's bands, which is crude at 10²¹ per cm³. Phonon drag and polarons are left out, and whether the crystal can be so doped or so heated isn't calculated.", "The remaining notes are on the crystal's structure and ground state.", "Without spin–orbit coupling, the gap in r²SCAN+rVV10 of a compound of Pb, Bi or Po can be far wider than the real one, as it is in PbTe and Bi₂Te₃.", "With spin–orbit coupling a gap in r²SCAN+rVV10 is usually too narrow, so it needn't be nearer the real one than the gap without."], "caution": "Some of these results are doubtful; see the notes after them.", "structure": {"cell": {"a": 7.359, "c": 7.258}, "sites": [["Bi", "2c", "1/3", "2/3", 0], ["Ge", "2e", 0, 0, 0.1661], ["Te", "6k", 0.3349, 0, 0.277]], "relaxed_in": "r²SCAN+rVV10", "starting_structure": "a calculated one, made by putting other elements into a structure from the Materials Project or the Crystallography Open Database and relaxing it with the learned potential PET-OMat"}, "values": {"net_doping_per_cm3": [1e+18, 1e+19, 1e+20, 1e+21], "seebeck_coefficient_microvolt_per_K": {"300 K": [-144, -86, -59, null], "600 K": [-91, -160, -114, null], "900 K": [-60, -117, -157, null]}, "seebeck_coefficient_with_scattering_by_density_of_states_microvolt_per_K": {"300 K": [-34, -6, 0, null], "600 K": [-48, -23, 9, null], "900 K": [-46, -37, 2, null]}, "seebeck_coefficient_by_axis_microvolt_per_K": {"a": {"300 K": [-153, -86, -55, null], "600 K": [-119, -160, -107, null], "900 K": [-84, -131, -149, null]}, "c": {"300 K": [-79, -88, -81, null], "600 K": [50, -156, -146, null], "900 K": [32, -58, -190, null]}}, "conductivity_over_relaxation_time_1e18_per_ohm_m_s": {"300 K": [0.35, 1.9, 11, null], "600 K": [0.91, 1.7, 10, null], "900 K": [2.3, 2.6, 8.9, null]}, "conductivity_over_relaxation_time_by_axis_1e18_per_ohm_m_s": {"a": {"300 K": [0.45, 2.5, 13, null], "600 K": [1.1, 2.3, 12, null], "900 K": [2.8, 3.2, 11, null]}, "c": {"300 K": [0.14, 0.55, 5.7, null], "600 K": [0.46, 0.66, 5.3, null], "900 K": [1.4, 1.4, 5.0, null]}}, "undoped_seebeck_coefficient_microvolt_per_K": {"300 K": -81, "600 K": -67, "900 K": -53}, "undoped_seebeck_coefficient_with_scattering_by_density_of_states_microvolt_per_K": {"300 K": -57, "600 K": -51, "900 K": -46}, "undoped_seebeck_coefficient_by_axis_microvolt_per_K": {"a": {"300 K": -122, "600 K": -101, "900 K": -77}, "c": {"300 K": 81, "600 K": 86, "900 K": 42}}, "undoped_conductivity_over_relaxation_time_1e18_per_ohm_m_s": {"300 K": 0.18, "600 K": 0.86, "900 K": 2.3}, "undoped_conductivity_over_relaxation_time_by_axis_1e18_per_ohm_m_s": {"a": {"300 K": 0.21, "600 K": 1.1, "900 K": 2.7}, "c": {"300 K": 0.11, "600 K": 0.46, "900 K": 1.4}}, "undoped_carriers_of_each_sign_per_cm3": {"300 K": 3.6e+17, "600 K": 3.4e+18, "900 K": 1.3e+19}, "fermi_level_above_the_conduction_band_bottom_eV": {"300 K": [0.05, 0.16, 0.34, null], "600 K": [0.05, 0.12, 0.31, null], "900 K": [0.07, 0.1, 0.27, null]}, "conductivity_mass_in_electron_masses": {"300 K": [0.091, 0.15, 0.26, null], "600 K": [0.15, 0.18, 0.28, null], "900 K": [0.23, 0.24, 0.32, null]}, "seebeck_mass_in_electron_masses": {"300 K": [0.074, 0.14, 0.44, null], "600 K": [0.15, 0.2, 0.45, null], "900 K": [0.3, 0.32, 0.49, null]}, "highest_power_factor_over_relaxation_time_1e10_W_per_m_K2_s": {"300 K": 4.6, "600 K": 16, "900 K": 28}, "doping_at_that_power_factor_per_cm3": {"300 K": 4e+20, "600 K": 4e+20, "900 K": 3e+20}, "seebeck_coefficient_at_that_power_factor_microvolt_per_K": {"300 K": -39, "600 K": -75, "900 K": -111}, "with_a_coefficient_of_at_least_100_microvolt_per_K": {"highest_power_factor_over_relaxation_time_1e10_W_per_m_K2_s": {"300 K": 1.2, "600 K": 14}, "doping_at_that_power_factor_per_cm3": {"300 K": 6e+18, "600 K": 2e+20}, "seebeck_coefficient_at_that_power_factor_microvolt_per_K": {"300 K": -100, "600 K": -100}}, "gap_of_these_bands_eV": 0.02}, "ground_state": {"method": "r²SCAN+rVV10", "program": "dft", "energy_above_hull_meV_per_atom": 0, "magnetic_order": "none"}, "notes_on_the_results": {"notes": ["The undoped crystal's own electrons and holes change the coefficient by 10 μV/K or more up to 10¹⁸ per cm³ at 300 K, up to 10¹⁹ at 600 K and up to 10¹⁹ at 900 K, and the second set's often at heavier doping and lower temperature too. Those values hang on the gap, and on giving electrons and holes the same relaxation time. r²SCAN usually makes a gap too narrow. HSE06 gives these bands a gap of 0.08 eV.", "The bands have a gap of 0.02 eV, against a gap of 0.50 eV without spin–orbit coupling. A narrow gap or an overlap can change much with the method, and these results with it.", "Within 0.3 eV of their bottom, the conduction bands have minima at A (one valley) and at a point near k = (0.33, 0.33, 0.07) (2 valleys, 0.25 eV higher). Here k is in the reciprocal axes of the conventional cell. Valleys with a barrier of under 15 meV between them count as one.", "A null Seebeck coefficient at one doping is where the Fermi level would lie over 0.5 eV beyond the gap, which wasn't calculated.", "The highest power factor is sought among the dopings of 10¹⁷ to 10²¹ per cm³ that give the coefficient the carriers' own sign, and leave the Fermi level within 0.5 eV of the gap. At 300 K it is still rising at one of those limits. At 300 and 600 K its coefficient is under 100 μV/K in size, so the carriers' own conduction of heat would leave a poor thermoelectric."]}, "run_times": {"this_property": ["r²SCAN single point, 2 runs (10 atoms): 6 s (36 k-points) and 9 s (5×5×5 k-mesh) on 4 vCPUs (AMD EPYC).", "r²SCAN single point with band energies (10 atoms, 81 k-points, bands at 66 k-points): 9 s on 16 vCPUs (AMD EPYC).", "r²SCAN single point with band energies, 2 runs (10 atoms, 81 k-points): 10 s (bands at 22 k-points) and 10 s (bands at 21 k-points) on 4 vCPUs (AMD EPYC).", "r²SCAN+SOC single point with band energies, 4 runs (10 atoms, 4×4×4 k-mesh): from 14 s (bands at 6 k-points) to 40 s (bands at 98 k-points) on 16 vCPUs (AMD EPYC), summing to 94 s.", "BoltzTraP2, band interpolation and Boltzmann transport (10 atoms, 8 bands, 115 irreducible k-points): 5 s on 4 vCPUs (AMD EPYC).", "BoltzTraP2, band interpolation and search for valleys (10 atoms, 8 bands, 115 irreducible k-points): 4 s on 4 vCPUs (AMD EPYC).", "Together these used 30 vCPU-minutes."]}}